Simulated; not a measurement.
{"step": "SiH4* + Cl* → SiH3* + HCl*", "covered_by": "Cl*, 4 in the cell, or 4.0 a nm²", "face": "Rh(111)", "about": "Part of a network of reactions for the thermal atomic layer deposition of Rh on itself. The slab was cut from the crystal at rev-vdW-DF2's lattice (a = 3.811 Å), and is 6.6 Å thick, with its lowest 50% of atoms held. In rev-vdW-DF2's tests of this slab with Cl, CO and an adatom, a finer k-mesh than the energies' moved an energy of adsorption by up to 0.01 eV (0.6%), a wider cell (where the site was the same) by 0.04 eV (2.1%), and more held layers by 0.06 eV (3.0%), where the percentages are of those energies' mean size. The clean slab has no moment in rev-vdW-DF2, but r²SCAN+rVV10 has a magnetic state that is 3 meV an atom lower, which isn't used.", "method": "Plane-wave PAW DFT in our DFT code. rev-vdW-DF2 made the structures and vibrations, from starts that learned potentials proposed, and r²SCAN+rVV10, optB88-vdW and RPBE are single points on those structures. optB88-vdW is close kin to rev-vdW-DF2, so their agreement shows little. RPBE has no dispersion, so it binds large fragments too weakly, to the slab and to each other. A star marks what is adsorbed. Energies are electronic, with no zero-point energy unless they say so. PET-MAD ran with D3 dispersion. The slab is Rh64, with its lowest 32 atoms held, in a cell of 1.01 nm² by 27.5 Å, with a dipole correction. Its k-mesh is 2×2 shifted for structures and 3×3 shifted for energies, which are extrapolated from a Gaussian smearing of 0.2 eV. Each energy had a search for lower electronic states. rev-vdW-DF2's also tested for a magnet, and the other methods have spin only where it found one. In a bond or a structure the slab's atoms are marked (s) and the layer's (l), and z is from the slab's highest atom under the layer alone. Atoms count as bonded within 1.22 times the sum of their covalent radii plus 0.1 Å, and hollows of different stacking aren't told apart. Wavenumbers are with the slab held still, so by the reduced mass the stretch of a bond to one of its atoms is too low, by up to about half where that atom is much the lighter. The layer is held still too, so the stretch of a heavy atom's bond to one of its light atoms can be several times too low. The layer's copies are spectators, and whatever the equation names is added to them. Every structure has that same count, which stay whole on the slab but are arranged anew, and its energy is taken against the layer alone, as its own search arranged it, which needn't be the lowest way. What is added can squeeze the spectators into the rest of a small cell, which can cost more than on a wide face at this coverage. Only a metal atom that is added, bare or in a complex, may bond to spectators, and not if one of its ligands is their like. Any other bond to one counts as another species, and so as another step. Whether such a layer would form, or last at a process's temperature, isn't tested here. Each reactant and product is at its lowest found, in a cell of its own with the whole layer. But SiH4* was sought by landing the free molecule, so a lower form may lie behind a barrier. A path may pass through such a form, and the values still count from the given one.", "the_layer_alone_in_rev-vdW-DF2": {"copies_by_their_bonds": {"Cl to 3 Rh": 4}}, "search": "The learned potential PET-MAD began 36 scans and 80 guesses with the bonds half made, and refined the lowest. DFT tried 2 of its lowest paths, and a lower one may exist. Moves between sites, of the spectators too, are taken to be faster than the step.", "known_errors": ["Against 15 barriers of small molecules on Ru, Rh, Ir and NiAl, derived from measurements (three are those of functionals that match molecular beams, one of them RPBE), the mean absolute error was 0.41 eV (46% of the mean size) in rev-vdW-DF2, 0.50 (55%) in r²SCAN+rVV10, 0.35 (39%) in optB88-vdW and 0.16 (18%) in RPBE. On average rev-vdW-DF2 put the 7 from the gas 0.56 eV (77%) too low, the 5 splittings on the surface 0.29 eV (31%) too low and the 3 recombinations 0.28 eV (22%) too high. In rev-vdW-DF2, 29 differences between them of over 0.2 eV (0.87 on average) were 58% off, and 86% had the right sign. So rev-vdW-DF2 missed our pass mark (0.2 eV and 25%, with differences under 50% off and 85% right in sign). RPBE met it. Trends between faces are barely tested. No measured case had a halogen, a precursor or a large ligand, or was on Mo or a silicide.", "That check is of clean faces. Among spectators only two values were checked, water's binding among O on Ru and CO's barrier to burning among O on Rh (with 0.44 of a layer, against the measured 0.5), and the mean absolute error was 0.18 eV (20% of the mean size) in rev-vdW-DF2, 0.33 (37%) in r²SCAN+rVV10, 0.18 (21%) in optB88-vdW and 0.27 (30%) in RPBE. These are too few for a pass.", "A lower arrangement may exist. A fragment that is no step's reactant has seldom had such a start.", "Of 161 random states and tops on covered faces, a search twice as long from another seed found one lower by over 0.1 eV for 29 (18%), by 1.12 eV at most, and only a higher one for 25. It found one for 1 of the 2 that had none.", "In 14 random cases with no spin in the narrower cells, VASP's r²SCAN+rVV10 gave the saddles' heights over their two ends within 0.008 eV of this program's on average (1.0% of their mean size), and 0.04 eV at worst."], "outcome": "The top is a saddle that was converged on DFT's forces, with a negative curvature along its mode. DFT relaxations from its two sides gave the structures before and after it. Those could stop at 0.05 eV/Å, so either may be a shelf and no true minimum. It's the highest point of a path of several stages, not all of which DFT followed. The reactants are still whole on both sides of this saddle, so it only changes how they're bound. A further search went on from there towards the products, and its top lies 0.26 eV lower in rev-vdW-DF2, though that is no converged saddle.", "top_above_the_reactants_eV": {"covered": {"rev-vdW-DF2": 0.22, "r²SCAN+rVV10": 0.25, "optB88-vdW": 0.18, "RPBE": 0.17, "range": "0.08 eV, 39% of their mean size (0.07 eV without RPBE)"}}, "top_above_the_products_eV": {"covered": {"rev-vdW-DF2": 1.0, "r²SCAN+rVV10": 1.26, "optB88-vdW": 0.71, "RPBE": 0.78, "range": "0.55 eV, 59% of their mean size (0.55 eV without RPBE)"}}, "reaction_energy_eV": {"covered": {"rev-vdW-DF2": -0.78, "r²SCAN+rVV10": -1.01, "optB88-vdW": -0.53, "RPBE": -0.62, "range": "0.48 eV, 65% of their mean size (0.48 eV without RPBE)", "signs": "agree"}}, "rates": {"about": "By transition-state theory, at kT/h over the highest in free energy of the top and the two sides, with no tunnelling, diffusion or count of equivalent paths. Where two fragments meet, a constant is per site, and is to be multiplied by both coverages. The adsorbate's atoms vibrate harmonically on a rigid slab, with imaginary modes and those under 50 cm⁻¹ raised to that, which understates the entropy of what is loosely bound. They leave out the layer's own vibrations and the entropy of its arrangements.", "°C": [200, 300, 400], "forward": {"rev-vdW-DF2_zero_point_change_to_the_top_eV": 0.0, "rev-vdW-DF2_prefactor_over_the_top_at_300_°C_per_s": "1.6e+12", "log10_rate_constant_per_s": {"rev-vdW-DF2": [9.9, 10.3, 10.6], "r²SCAN+rVV10": [9.5, 10.0, 10.3], "optB88-vdW": [10.4, 10.7, 10.9], "RPBE": [10.5, 10.8, 11.0], "range": [1.0, 0.8, 0.7], "range_without_RPBE": [0.9, 0.7, 0.6]}}, "backward": {"rev-vdW-DF2_zero_point_change_to_the_top_eV": 0.05, "rev-vdW-DF2_prefactor_over_the_top_at_300_°C_per_s": "9.6e+12", "log10_rate_constant_per_s": {"rev-vdW-DF2": [1.8, 3.8, 5.1], "r²SCAN+rVV10": [-1.0, 1.5, 3.2], "optB88-vdW": [4.9, 6.3, 7.3], "RPBE": [4.1, 5.7, 6.7], "range": [5.9, 4.8, 4.1], "range_without_RPBE": [5.9, 4.8, 4.1]}}}, "in_rev-vdW-DF2": {"apart": {"SiH4*": "H to 1 Rh", "Cl*": "Cl to 3 Rh", "HCl*": "Cl to 1 Rh", "SiH3*": "Si to 3 Rh; H to 1 Rh (×2)"}, "along_the_path": {"before": {"eV_against_the_top_on_the_structures_mesh": -0.22, "parting_Si1–H4_Å": 1.54, "forming_H4–Cl6_Å": 3.14, "bonded": "H to 1 Rh; Cl to 3 Rh"}, "top": {"eV_against_the_top_on_the_structures_mesh": 0.0, "parting_Si1–H4_Å": 1.54, "forming_H4–Cl6_Å": 3.08, "bonded": "H to 1 Rh; Cl to 3 Rh"}, "after": {"eV_against_the_top_on_the_structures_mesh": -0.22, "parting_Si1–H4_Å": 1.54, "forming_H4–Cl6_Å": 3.06, "bonded": "H to 1 Rh; Cl to 3 Rh"}}, "at_the_top": {"bonds_to_the_slab_Å": {"H4–Rh(s)": [1.8], "Cl6–Rh(s)": [2.41, 2.46, 2.46]}, "own_bonds_Å": {"Si1–H2": 1.49, "Si1–H3": 1.49, "Si1–H4": 1.54, "Si1–H5": 1.48}, "bader_charge_e": -0.26, "bader_charges_e": {"Si1": 2.59, "H2": -0.64, "H3": -0.64, "H4": -0.57, "H5": -0.63, "Cl6": -0.38}, "work_function_eV": {"the_layer_alone": 5.21, "with_it": 5.14}, "wavenumbers_cm-1": "48 61 93 112 137 166 193 222 227 735 745 826 910 914 1988 2177 2201 2217", "to_the_nearest_spectators_Å": ["H5–Cl(l) 3.12", "Si1–Cl(l) 3.47", "Si1–Cl(l) 3.51"], "structure_Å": "Si1 0.00 0.00 3.34; H2 -1.23 -0.74 3.71; H3 0.00 1.39 3.88; H4 -0.04 0.18 1.81; H5 1.24 -0.74 3.67; Cl6 -2.76 1.63 1.86; Rh(s) -0.01 0.04 0.01; Rh(s) -2.72 0.02 -0.01; Rh(s) -4.08 2.39 -0.01; Rh(s) -1.35 2.40 -0.01; Cl(l) 3.65 -2.14 2.27; Cl(l) -0.06 -3.13 1.85; Cl(l) 2.72 1.66 1.85"}}, "doubts": ["Some of these results are doubtful; see the notes after them."], "notes_on_the_results": {"doubts": ["In rev-vdW-DF2 1 of 4 starts of SiH4* didn't stay as they were. The lowest of those became SiH3* + H*, 0.52 eV below the given state, which may be short-lived.", "On PET-MAD 39 of 56 starts of SiH4* broke up, so it may split where it reaches the slab, as most of those starts put it in a ready hole in the layer. Its state is only the lowest that stayed whole.", "In rev-vdW-DF2 1 of 5 starts of HCl* didn't stay as they were. The lowest of those became Cl* + H*, 0.71 eV below the given state, which may be short-lived.", "In rev-vdW-DF2 2 of 4 starts of SiH3* didn't stay as they were. The lowest of those became SiH2* + H*, 0.18 eV below the given state, which may be short-lived.", "On a rigid slab the saddle has no imaginary mode, so its lowest one is left out of the rates."]}, "run_times": ["a search for a fragment's layers with the learned potential PET-MAD (80 atoms): 1,320 s on 16 vCPUs (AMD EPYC).", "anneals by molecular dynamics, and relaxations with a learned potential, and not DFT (68 atoms): 90 s on one shared H100.", "relaxations with a learned potential, and not DFT (68 atoms): 1 s on one shared H100.", "rev-vdW-DF2 relaxation of a slab in our DFT code, 4 runs (68 atoms): 31 to 46 s each on 16 vCPUs (AMD EPYC).", "rev-vdW-DF2 single point on a slab in our DFT code, with a search for lower electronic states, 4 runs (68 to 74 atoms): 28 to 581 s each on 16 vCPUs (AMD EPYC, Intel Xeon).", "a search for a fragment's poses with the learned potential PET-MAD (69 atoms): 144 s on 16 vCPUs (AMD EPYC).", "a search for a fragment's poses among spectators with the learned potential PET-MAD (73 atoms): 441 s on 16 vCPUs (AMD EPYC).", "a search for a step's saddles with the learned potential PET-MAD, 2 runs (74 atoms): 3,421 to 5,110 s each on 16 vCPUs (AMD EPYC, Intel Xeon).", "rev-vdW-DF2 search for a saddle and its ends in our DFT code, with the learned potential PET-MAD choosing the steps, 2 runs (74 atoms): 3,594 to 3,823 s each on 16 vCPUs (AMD EPYC, Intel Xeon).", "r²SCAN+rVV10 single point on a slab in our DFT code, with a search for lower electronic states, 2 runs (68 to 74 atoms): 229 to 279 s each on 16 vCPUs (AMD EPYC).", "optB88-vdW single point on a slab in our DFT code, with a search for lower electronic states, 2 runs (68 to 74 atoms): 83 to 117 s each on 16 vCPUs (AMD EPYC, Intel Xeon).", "RPBE single point on a slab in our DFT code, with a search for lower electronic states, 2 runs (68 to 74 atoms): 66 s each on 16 vCPUs (AMD EPYC).", "rev-vdW-DF2 force constants of an adsorbate by finite differences in our DFT code (74 atoms): 799 s on 16 vCPUs (Intel Xeon)."]}